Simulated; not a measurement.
{"formula": "Ta4Mn3Ru", "space_group": "Pmmm", "property": "electric field gradients and quadrupole couplings", "method": {"name": "r²SCAN", "program": "dft", "known_error": "In our tests on 74 crystals, 83 quadrupole couplings of various elements lay typically 10% from the measured ones, and within 25% four times in five, though small ones can be far off."}, "notes": ["The gradients are for atoms at rest. Vzz is the tensor's principal value of largest size. A coupling is the size of eQVzz/h, for the isotope's tabulated quadrupole moment Q (Stone, IAEA, INDC(NDS)-0833, 2021). A site's number counts its element's sites in the structure's order.", "Spin–orbit coupling is left out, which can move the gradients at and beside Ta. In our tests it moved some heavy elements' by next to nothing, and Bi's in Bi₂Se₃ by over half."], "caution": "Some of these results are doubtful; see the notes after them.", "structure": {"cell": {"a": 3.074, "b": 4.36, "c": 8.674}, "sites": [["Ta", "1a", 0, 0, 0], ["Ta", "1c", 0, 0, 0.5], ["Ta", "2r", 0, 0.5, 0.2406], ["Mn", "1f", 0.5, 0.5, 0], ["Mn", "2s", 0.5, 0, 0.25], ["Ru", "1h", 0.5, 0.5, 0.5]], "relaxed_in": "r²SCAN", "starting_structure": "a calculated one from the Alexandria database"}, "values": {"sites": {"Ta1": {"Vzz_1e21_V_per_m2": 3.59, "asymmetry": 0.26, "isotope": "181Ta", "quadrupole_coupling_size_MHz": 276, "highest_NQR_line_MHz": 58.6}, "Ta2": {"Vzz_1e21_V_per_m2": -2.86, "asymmetry": 0.79, "isotope": "181Ta", "quadrupole_coupling_size_MHz": 219, "highest_NQR_line_MHz": 43.9}, "Ta3": {"Vzz_1e21_V_per_m2": null}, "Mn1": {"Vzz_1e21_V_per_m2": -0.57, "asymmetry": 0.81, "Vzz_axis": "along b", "isotope": "55Mn", "quadrupole_coupling_size_MHz": 4.58, "highest_NQR_line_MHz": 1.25}, "Mn2": {"Vzz_1e21_V_per_m2": -1.05, "asymmetry": 0.21, "Vzz_axis": "along a", "isotope": "55Mn", "quadrupole_coupling_size_MHz": 8.42, "highest_NQR_line_MHz": 2.5}, "Ru": {"Vzz_1e21_V_per_m2": 3.32, "asymmetry": 0.34, "isotope": "101Ru", "quadrupole_coupling_size_MHz": 36.9, "highest_NQR_line_MHz": 10.8}}}, "ground_state": {"method": "r²SCAN", "program": "dft", "energy_above_hull_meV_per_atom": 8, "magnetic_order": "none"}, "notes_on_the_results": {"notes": ["In 10²¹ V/m², Vzz comes out as +0.24 (asymmetry 0.63) at Ta3. That isn't given as a value, since it changes much with the k-points.", "At Mn1, a coarser mesh of k-points changes the gradient by 6%.", "By Löwdin's projections, Mn1's d orbitals hold 5.98 electrons, and dxy + dx²−y² − (dxz + dyz)/2 − dz² is −0.01, with z along the axis of Vzz; Mn2's d orbitals hold 5.98 electrons, and dxy + dx²−y² − (dxz + dyz)/2 − dz² is −0.01, with z along the axis of Vzz. These counts move charge from anions to cations, so they compare only between sites with like neighbours, and to about 0.03 electron. A positive imbalance makes Vzz more positive, but uneven p orbitals, which aren't counted, often outweigh it.", "At Ta1, Ta2 and Ru, a coarser mesh of k-points may change the gradient by up to a quarter, or by 0.04 × 10²¹ V/m² where it is small.", "Where the asymmetry is near 1, Vzz's sign and axis say little."]}, "run_times": {"this_property": ["r²SCAN single point with electric field gradients, 2 runs (8 atoms): 15 s (1,584 k-points) and 24 s (3,332 k-points) on 16 vCPUs (AMD EPYC).", "r²SCAN single point (8 atoms, 704 k-points): 38 s on 4 vCPUs (AMD EPYC).", "Together these used 13 vCPU-minutes."]}}